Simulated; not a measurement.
{"formula": "Cs3RuOF5", "space_group": "I4mm", "property": "Bader charges", "method": {"name": "r²SCAN, with Bader's analysis of the density", "program": "our DFT code", "known_error": "In our tests on over 100 crystals, our DFT code's and VASP's mean charges of an element differed by 0.01 e in the median, and by about 0.3 e at most, in perchlorates, where our DFT code's match a calculation with all the electrons."}, "notes": ["A Bader charge is not an oxidation state: in a salt it's usually smaller, and in an alloy it also counts how the atoms share the space.", "Our own script averages the atoms' charges, and gives any maximum of the density on a bond between two like atoms of a non-metal or metalloid to those atoms.", "The remaining notes are on the crystal's structure and ground state.", "r²SCAN can choose the wrong magnetic order, or give one to a crystal that really has none."], "caution": "The crystal's structure or ground state is in some doubt; see the notes after the results.", "structure": {"cell": {"a": 6.755, "c": 9.461}, "sites": [["Cs", "2a", 0, 0, 0], ["Cs", "4b", 0, 0.5, 0.2482], ["Ru", "2a", 0, 0, 0.4879], ["O", "2a", 0, 0, 0.3006], ["F", "2a", 0, 0, 0.7042], ["F", "8c", 0.2089, 0.2089, 0.4999]], "relaxed_in": "r²SCAN", "starting_structure": "a calculated one from the Open Quantum Materials Database"}, "values": {"mean_charges_e": {"Cs": 0.92, "Ru": 1.98, "O": -0.94, "F": -0.76}, "mean_basin_volumes_Å3": {"Cs": 35.6, "Ru": 11.1, "O": 17.4, "F": 16.1}}, "ground_state": {"method": "r²SCAN", "program": "our DFT code", "energy_above_hull_meV_per_atom": 22, "magnetic_order": "antiferromagnetic"}, "notes_on_the_results": {"notes": ["The remaining notes are on the crystal's structure and ground state.", "Without a U, the gap in r²SCAN of a compound with moments on an open d shell can be several times too narrow.", "The ground state leaves out spin–orbit coupling, which is strong on Ru, and can change or remove the moments, and with them the order and any gap."]}, "run_times": {"this_property": ["Our DFT code, r²SCAN single point with Bader charges (20 atoms, 96 k-points, spin-polarised): 39 s on 16 vCPUs (Intel Xeon)."]}}